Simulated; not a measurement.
{"film": "amorphous In–Zn oxide (In:Zn = 2:1)", "defect": "one H in an oxygen vacancy", "method": "Plane-wave PAW DFT in VASP 6.6.1, with the potentials In_d, Ga_d_GW, Zn, O and H, at 450 eV, in a periodic amorphous cell of about 72 metal atoms, made self-consistent at the one k-point (¼, ¼, ¼). Each run begins with a rough one in PBEsol, which in a charged cell gives a BRMIX warning, as it starts from neutral atoms. Every run is a single point at a structure that r²SCAN relaxed in our DFT code, in a cell that a learned potential had quenched. A defect's structure is a minimum from a search about one site. It needn't be the lowest there, nor its charge the stable one. The cell has one defect for about 100 O, and a uniform background cancels any charge. Its O are matched to the perfect film's by the least movement, which also names any vacant site, and a distance from the defect is from the nearest of that site and its H. r²SCAN and LAK are meta-GGAs, and HSE06 is a screened hybrid. A shift is a core electron's binding energy, as XPS sees it, less its element's mean in the perfect cell. An initial-state shift has no hole, and is that of the depth of r²SCAN's 1s level, for the metals too. A shift with the hole comes from the cost in total energy of taking an electron from one atom's O 1s, In 3d, Ga 2p or Zn 2p shell and out of the cell, while the valence electrons relax, without spin, and the atoms and the other core electrons are held. That cost less the 1s level's depth is set against its mean over eight O, or two atoms of that metal, drawn at random from the perfect cell, and the difference is added to the initial-state shift. A defect's cell is aligned with the perfect one on the levels of the half of the atoms that lie furthest from the defect. The atoms described are any hydroxyl's O, the nearest metal to any H on metal and, where electrons are trapped, the nearby metal or pair of metals whose spheres gain most s electrons in r²SCAN. Beside an H, those must also match the metals that hold the electrons in our DFT code. If that leaves no O or no metal, the most changed one is added, which is that within 4 Å whose 1s level the defect moves most, up or down. In, Ga and Zn count as bonded to O within 2.65, 2.35 and 2.5 Å, and to H within 2.45, 2.2 and 2.25, and H to O within 1.3.", "film's_making": "The film is modelled by 8 cubic, periodic and stoichiometric cells of 168 atoms, with no surface and no hydrogen of their own. A learned potential cooled each from a melt, at 30 K/ps from 1,900 to 700 K, at no pressure. Most compositions were cooled more slowly, but those like this one then tend to crystallise. r²SCAN relaxed the cells to zero pressure, though a cube keeps a shear stress of about 1 GPa, and aged them: it put a vacancy (neutral, and +2) or a proton at each O, or a hydride beside each metal atom, relaxed, undid that and relaxed again, and kept any form that was over 0.04 eV lower with no O–O or metal–metal bond. A wider search can still find lower ones. A sputtered or ALD film isn't made so, and its structure may differ.", "known_errors": "An initial-state shift can have the wrong sign beside a defect: in our first 450 or so defects, r²SCAN's hole added 0.4 to 1.0 eV at a hydroxyl, and took 0.3 to 1.0 eV from a metal with trapped electrons, 0.2 ± 0.1 from a hydride's metal and 0.1 ± 0.2 from an O beside a vacancy. Beside a charged defect that was alone, with no free carriers, the shifts would be roughly 0.2 eV higher for each positive charge and lower for each negative one, which can be 100% of them, and that isn't added. The few drawn atoms leave the zero of the shifts with a hole unsure by about 0.04 eV, or 8% of a shift of 0.5 eV. In five defects' cells, a cutoff of 600 eV or four k-points moved r²SCAN's shifts by at most 0.01 eV, or 2% of their mean size. Between gases, such shifts were within about 5% of those of PySCF with all electrons, though each metal had only two or three gases. No larger cell was tried, and no second code has repeated a film.", "lab_check": "Against hydroxyls' measured O 1s shifts in eight crystalline hydroxides and oxyhydroxides, r²SCAN's were 14% (0.16 eV) off on average, mostly too small, which passes our bar of 25%. LAK's and HSE06's were 12% off. In amorphous InGaZnO₄, ZnGa₂O₄ and ZnAl₂O₄, seven separations of O 1s from a metal's line, less the same in that metal's own oxide, were 92% (0.23 eV) off in r²SCAN, which misses that bar, though the sources themselves scatter by 0.1 to 0.3 eV. The shifts of metal–metal bonds in GaSe and InSe had the right sign and were 33% too small, but are too few for a test. No shift at a vacancy or a hydride was checked.", "series": "XPS shifts: single H atoms in oxygen vacancies in amorphous In–Zn oxide (In:Zn = 2:1)", "cell": {"name": "cell 8, site 105", "atoms_with_no_defect": "In48 Zn24 O96", "side_Å": 13.08, "film's_density_g/cm³": 6.48}, "charge": "+1", "hydrogen_is": "H on metal", "metals_about_the_vacant_site_in_the_perfect_film": "In4", "atoms_within_4_Å_of_the_defect_or_described_below,_by_their_numbers_in_this_cell,_xyz_in_Å": "the vacant site: 0.32 0.18 -0.10; H 167: 0.00 0.00 0.00; In 2: 0.09 -1.23 -1.41; In 10: -0.98 1.44 0.98; O 160: 0.87 0.83 2.14; In 42: 2.46 -0.20 1.01; O 142: 2.04 -1.66 -0.59; O 153: 0.30 0.47 -2.66; In 20: 1.26 2.06 -1.64; O 124: 2.77 1.03 -0.60; O 122: -2.11 -1.41 -0.82; O 78: -0.07 2.81 -0.30; O 85: -1.77 -0.19 2.10; In 33: -1.62 -2.18 1.16; O 157: 0.45 -2.03 2.30; O 149: -2.63 1.66 -0.44; O 82: -0.21 -3.21 -0.13; In 18: -0.16 -0.42 3.57; In 3: -3.23 0.21 -1.81; In 45: 1.75 -3.27 0.79; Zn 57: -1.68 3.02 -1.76; O 117: -0.34 -2.43 -3.02", "atoms": [{"line": "O 1s of atom 160", "is": "the most changed O within 4 Å", "neighbours_(and_how_many_O_each_metal_has)": "In at 2.06 Å (5 O), In at 2.17 Å (6 O), In at 2.20 Å (5 O), In at 2.27 Å (5 O)", "from_the_defect_Å": 2.39, "in_the_perfect_film": "In at 2.02 Å (5 O), In at 2.12 Å (6 O), In at 2.24 Å (6 O), In at 2.25 Å (6 O)", "moved_from_there_Å": 0.22, "initial-state_shift_in_r²SCAN_eV": 0.42, "of_which_the_change_from_the_perfect_film_eV": 0.44, "shift_with_the_hole_eV": {"r²SCAN": 0.33, "LAK": 0.33, "HSE06": 0.37}}, {"line": "In 3d of atom 2", "is": "the nearest metal to an H on metal", "neighbours": "O at 2.06, 2.12, 2.16, 2.29 and 2.38 Å; H at 1.87 Å; nearest metal In at 3.23 Å", "from_the_defect_Å": 1.87, "in_the_perfect_film": "O at 2.04, 2.05, 2.16, 2.16, 2.31 and 2.37 Å; nearest metal Zn at 3.18 Å", "moved_from_there_Å": 0.13, "initial-state_shift_in_r²SCAN_eV": -0.24, "of_which_the_change_from_the_perfect_film_eV": 0.42, "shift_with_the_hole_eV": {"r²SCAN": -0.38, "LAK": -0.42, "HSE06": -0.43}}], "other_atoms_within_4_Å": {"columns": "the atom (and its neighbours), its distance from the defect in Å, its initial-state shift in r²SCAN, and the change in that from the perfect film, in eV", "rows": ["In 10 (5 O and 1 H, was 6 O) 1.99 -0.29 0.47", "In 42 (5 O, was 6 O) 2.44 0.23 0.28", "O 142 (In4) 2.56 -0.13 0.35", "O 153 (In3) 2.58 -0.46 0.17", "In 20 (5 O, was 6 O) 2.61 -0.40 0.04", "O 124 (In3Zn) 2.64 -0.52 0.09", "O 122 (In3Zn) 2.66 -0.12 0.03", "O 78 (In2Zn2) 2.67 -0.54 0.29", "O 85 (In4) 2.75 0.41 0.15", "In 33 (6 O) 2.95 0.26 0.04", "O 157 (In4) 3.10 -0.06 0.02", "O 149 (In2Zn2) 3.14 -0.32 0.05", "O 82 (In3Zn) 3.22 0.01 0.04", "In 18 (6 O) 3.60 0.06 0.12", "In 3 (5 O) 3.71 -0.10 0.07", "In 45 (6 O) 3.79 0.06 0.04", "Zn 57 (5 O) 3.85 -0.16 0.02", "O 117 (In3Zn) 3.89 -0.11 -0.05"]}, "initial-state_shifts_in_r²SCAN_of_the_cell's_95_O": {"mean_change_from_the_perfect_film_of_the_11_within_4_Å_eV": 0.14, "greatest_eV": {"here": 0.82, "at_the_same_sites_in_the_perfect_film": 0.82}, "number_over_+0.8_eV": {"here": 1, "at_the_same_sites_in_the_perfect_film": 1}}, "rough_addition_to_the_shifts_beside_the_defect_if_it_were_alone,_with_no_background_or_free_carriers,_as_a_point_charge_in_the_film's_calculated_static_permittivity_eV": 0.18, "mean_seconds_for_one_hole_on_16_vCPUs,_with_the_last_two_starting_from_r²SCAN's_orbitals": {"the start in PBEsol": 246, "r²SCAN": 540, "LAK": 582, "HSE06": 2222}, "run_times": ["r²SCAN ground state, with core levels and field gradients, in VASP, 2 runs (168 atoms): 609 to 753 s each on 16 vCPUs (AMD EPYC).", "single points with a core hole in r²SCAN, then LAK, then HSE06, in VASP, 2 runs (168 atoms): 3,126 to 4,058 s each on 16 vCPUs (AMD EPYC, Intel Xeon).", "LAK ground state, with core levels and field gradients, in VASP (168 atoms): 972 s on 16 vCPUs (Intel Xeon).", "HSE06 ground state, with core levels and field gradients, in VASP (168 atoms): 5,870 s on 16 vCPUs (AMD EPYC)."]}